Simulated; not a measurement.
{"formula": "KTiO(AsO4)", "space_group": "Pna2_1", "property": "the electronic and static permittivities, Born charges and optical vibrations at Γ", "method": {"name": "the dielectric response, starting from the crystal as relaxed in PBE", "program": "our DFT code", "run_in": "PBE", "as_run": ["Our DFT code calculated the response to a field and the vibrations at Γ by perturbation theory in PBE, for the relaxed crystal."], "by_quantity": ["birefringence: PBE, of the electrons alone, at long wavelengths; in size", "refractive index: PBE, of the electrons alone, at long wavelengths"], "in_general": "Perturbation theory gives the electronic permittivity and, except in most magnets, the Born charges. Where it can't take the ground state's functional, another stands in. Harmonic vibrations give the ions' part. Against measurements, r²SCAN's electronic permittivity was typically 5% off (HSE06's 2%), at worst 31% high or 66% low, and the top frequency 3%. Across 120 crystals, r²SCAN's static permittivity was typically 4% off below 20, and 21% above. Our DFT code gives the electrons' response and force constants. A repeat uses VASP. Our own scripts take slopes where runs give only forces or Berry phases, impose symmetry and sum rules, find the modes, and apply Gonze and Lee's formulas."}, "notes": ["Our DFT code calculated the response to a field and the vibrations at Γ by perturbation theory in PBE, for the relaxed crystal."], "values": {"electronic_permittivity": 3.72, "static_permittivity": 19.2, "refractive_index": 1.93, "birefringence": 0.11, "lowest_optical_vibration_at_Γ_in_cm⁻¹": 40, "highest_vibration_at_Γ_without_the_longitudinal_shift_in_cm⁻¹": 891, "highest_vibration_at_Γ_with_the_longitudinal_shift_in_cm⁻¹": 893}, "structure": {"cell": {"a": 13.323, "b": 6.668, "c": 10.911}, "sites": [["K", "4a", 0.1082, 0.2034, 0], ["K", "4a", 0.1248, 0.7799, 0.256], ["Ti", "4a", 0.1279, 0.5073, 0.5634], ["Ti", "4a", 0.2456, 0.7689, 0.8152], ["As", "4a", 0.0022, 0.3327, 0.3057], ["As", "4a", 0.1807, 0.0095, 0.5552], ["O", "4a", 0.0074, 0.5359, 0.6707], ["O", "4a", 0.0137, 0.5029, 0.4192], ["O", "4a", 0.0992, 0.8229, 0.8294], ["O", "4a", 0.1063, 0.1843, 0.2857], ["O", "4a", 0.1057, 0.2099, 0.5849], ["O", "4a", 0.1082, 0.8073, 0.5187], ["O", "4a", 0.2173, 0.5619, 0.677], ["O", "4a", 0.2197, 0.4531, 0.4281], ["O", "4a", 0.2394, 0.5417, 0.9324], ["O", "4a", 0.2419, 0.4685, 0.1777]], "relaxed_in": "PBE", "starting_structure": "a measured one from the Crystallography Open Database"}, "notes_on_the_results": {"notes": ["Electronic permittivity ε∞, with the ions held: 3.57 along a, 3.60 along b and 4.00 along c, with a mean of 3.72. Well below the gap and above the vibrations, the mean gives a refractive index of 1.930, and the birefringence is 0.110.", "Born charges in e, as means over directions, with their range over an element's sites: K +1.24 to +1.25, Ti +5.52 to +5.80, As +3.86 to +3.92, O −2.68 to −1.96.", "Static permittivity, with the ions free and the cell held: 15.4 along a, 16.3 along b and 26.0 along c, with a mean of 19.2. Of the 15.5 that the ions add to the mean, 1.66 comes from the vibration at 212 cm⁻¹ (kinetic energy 73% O, 15% As and 11% Ti). The lowest vibration that adds 0.1 or more is at 40 cm⁻¹ (51% O, 22% As and 21% Ti), and adds 0.28. The polar vibrations' mean frequency, weighted by what each adds and taken over inverse squares, is 132 cm⁻¹.", "Optical vibrations at Γ, without the longitudinal shift, run from 40 to 891 cm⁻¹, and number 189. The lowest one's kinetic energy is 51% O, 22% As and 21% Ti, and the highest one's 85% O and 10% As. With the field that a long polar wave brings, the highest frequency in any direction is 893 cm⁻¹."]}, "run_times": {"this_calculation": ["Our DFT code, PBE DFPT Γ-point phonons, permittivity and Born charges with their ground state (64 atoms, 12 k-points, 48-point k-mesh for the field's response in a reduced basis): 77 min on 16 vCPUs (AMD EPYC)."]}}